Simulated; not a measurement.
{"formula": "La5Cu4As4O4Cl2", "space_group": "I4/mmm", "property": "optical response and colour of a metal", "method": {"name": "r²SCAN", "program": "dft", "known_error": "In our tests on 21 metals, its reflectance near 633 nm missed the measured one by 4 percentage points in the median, but by 19 to 28 in copper, TiN and AuAl₂, and in an earlier test by 38 in VN."}, "notes": ["The spectrum is that of independent particles, without local fields or spin–orbit coupling. The free electrons' damping isn't calculated, but taken as 0.1 eV. The transitions between bands are smeared by 0.1 eV, and their lifetimes, which would smooth peaks and dips, are left out.", "A reflectance is a flat surface's at normal incidence, and the colour is that of its mirror reflection in daylight. They and ε are means over polarisations. The film is free-standing and has that mean ε, and the sunlight is AM1.5G. The sphere is far smaller than the wavelength, and a value for a range is a mean over photon energy.", "r²SCAN puts the filled d bands of Cu too high, so any transitions from them begin too low, in a true metal by some tenths of an eV. r²SCAN misplaces the f levels of La, so the transitions from or to them are unreliable.", "The lowest plasmon is taken as the first energy at which ε₁ rises through zero with an ε₂ under 2, or under 5 if that zero is sharp. The strongest peak of energy loss can lie far higher."], "structure": {"cell": {"a": 4.108, "c": 41.934}, "sites": [["La", "2a", 0, 0, 0], ["La", "4e", 0, 0, 0.1959], ["La", "4e", 0, 0, 0.3619], ["Cu", "8g", 0, 0.5, 0.0648], ["As", "4e", 0, 0, 0.0955], ["As", "4e", 0, 0, 0.4689], ["O", "8g", 0, 0.5, 0.1669], ["Cl", "4e", 0, 0, 0.2719]], "relaxed_in": "r²SCAN", "starting_structure": "a calculated one from the Materials Project"}, "values": {"unscreened_plasma_energy_of_free_electrons_eV": 2.07, "least_unscreened_plasma_energy_over_polarisations_eV": 0.01, "polarisation_of_plasmon_and_onset": "across c", "lowest_plasmon_eV": 1.06, "interband_onset_eV": null, "width_of_clear_window_above_plasmon_eV": 0.0, "reflectance_percent": {"450 nm": 34, "550 nm": 44, "633 nm": 40, "650 nm": 39}, "permittivity_at_633_nm": {"ε1": 16, "ε2": 16}, "interband_ε2": {"0.5 eV": 8.6, "0.75 eV": 15, "1 eV": 5.5, "1.25 eV": 1.4, "1.5 eV": 2.5, "2 eV": 18, "3 eV": 7.8, "5 eV": 4.4}, "colour_CIELAB": {"L*": 71, "a*": -3, "b*": 9, "C*": 10}, "sunlight_absorbed_by_an_opaque_piece_percent": 64, "daylight_through_a_10_nm_film_percent": 36, "width_of_hyperbolic_range_eV": 0.12, "absorption_of_a_small_sphere_in_water_um2_per_um3": {"400 to 700 nm": 15, "700 to 1350 nm": 5.8}, "mean_interband_ε2_from_800_to_2500_nm": 6.7}, "ground_state": {"method": "r²SCAN", "program": "dft", "energy_above_hull_meV_per_atom": 0, "magnetic_order": "none"}, "notes_on_the_results": {"notes": ["The free electrons' plasma energy is 2.07 eV (2.5 across c and 0.0 along c). The plasmon is given for light polarised across c, where the crystal conducts best. With the transitions between bands, the lowest plasmon lies at 1.06 eV, where that polarisation's ε₁ rises through zero and ε₂, with the free electrons' part, is 2.4. With such a loss a zero counts only if its width is under a fifth of its energy, and this one's width is 0.17 eV, which depends on the assumed damping. By axis, the lowest plasmons are: 1.06 eV across c and none under 8 eV (a zero at 2.67 eV is too damped) along c.", "Up to 8 eV, the mean ε₂ of the transitions between bands has local peaks of 15 at 0.7 eV, 20 at 2.0 eV and 6.8 at 6.6 eV. For light polarised across c, the ε₂ of the transitions between bands is already over 1 at 0.3 eV, the lowest energy that is looked at, so no onset is given. It is over 1 at the plasmon, so no clear window, in which it would stay under 1, opens there.", "At 633 nm, by axis, ε is 8.8 + 6.6i across c and 29 + 34i along c. Depending on the polarisation, it reflects 31% across c and 58% along c, a contrast of 27 points.", "Between 0.5 and 5 eV, a small sphere of it in water absorbs with its most prominent peak at 0.99 eV, where its cross-section for each volume is 20 μm² per μm³ and ε is −2.3 + 3.4i for the polarisation that absorbs most. By 5 eV that cross-section has risen further, to 34. The sphere's plasmon needs ε₁ near −3.5 and a small ε₂.", "From 0.3 eV, the lowest energy that is looked at, to 0.42 eV the crystal is hyperbolic: ε₁ is negative for one polarisation and positive for another, and in both larger in size than ε₂. The loss matters least at 0.30 eV, where ε is −46 + 32i across c and 22 + 4.1i along c. Its upper end is set by the negative ε₁, and just beyond it ε is −17 + 17i across c."]}, "run_times": {"this_property": ["r²SCAN single point with independent-particle optics (19 atoms, 256 k-points, 128-point k-mesh for the optics, 279 bands, k·p interpolation between the k-points): 79 s on 16 vCPUs (AMD EPYC)."]}}